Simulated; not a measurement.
{"formula": "TiMnSn", "space_group": "P6_3/mmc", "property": "optical response and colour of a metal", "method": {"name": "r²SCAN", "program": "dft", "known_error": "In our tests on 21 metals, its reflectance near 633 nm missed the measured one by 4 percentage points in the median, but by 19 to 28 in copper, TiN and AuAl₂, and in an earlier test by 38 in VN."}, "notes": ["The spectrum is that of independent particles, without local fields or spin–orbit coupling. The free electrons' damping isn't calculated, but taken as 0.1 eV. The transitions between bands are smeared by 0.1 eV, and their lifetimes, which would smooth peaks and dips, are left out.", "A reflectance is a flat surface's at normal incidence, and the colour is that of its mirror reflection in daylight. They and ε are means over polarisations. The film is free-standing and has that mean ε, and the sunlight is AM1.5G. The sphere is far smaller than the wavelength, and a value for a range is a mean over photon energy. The dip is the lowest clear local minimum from 390 to 750 nm, and its place is only rough.", "These are the figures of the magnetic order that is given, and can change much with that order. The plasma energy and colour can be far off if the moments are false.", "The lowest plasmon is taken as the first energy at which ε₁ rises through zero with an ε₂ under 2, or under 5 if that zero is sharp. The strongest peak of energy loss can lie far higher. Over 8 eV ε₁ often grazes zero, so the plasmon can be many eV wide, and another zero could have counted. Its energy hasn't been tested against measurement.", "The remaining notes are on the crystal's structure and ground state.", "r²SCAN can give a metal moments that are too large, or that the real one lacks, and can choose the wrong order.", "r²SCAN's large moments on Mn made several metals' volumes over 5% too large in our tests."], "structure": {"cell": {"a": 4.601, "c": 5.775}, "sites": [["Ti", "2a", 0, 0, 0], ["Mn", "2c", "1/3", "2/3", 0.25], ["Sn", "2d", "1/3", "2/3", 0.75]], "relaxed_in": "r²SCAN", "starting_structure": "a calculated one from the Alexandria database"}, "values": {"unscreened_plasma_energy_of_free_electrons_eV": 4.24, "least_unscreened_plasma_energy_over_polarisations_eV": 3.4, "polarisation_of_plasmon_and_onset": "along c", "lowest_plasmon_eV": 16.04, "interband_onset_eV": null, "reflectance_percent": {"450 nm": 45, "550 nm": 49, "633 nm": 48, "650 nm": 48}, "permittivity_at_633_nm": {"ε1": 4.7, "ε2": 17}, "dip_in_reflectance": {"wavelength_nm": 410, "reflectance_percent": 42}, "interband_ε2": {"0.5 eV": 15, "0.75 eV": 17, "1 eV": 27, "1.25 eV": 21, "1.5 eV": 21, "2 eV": 17, "3 eV": 12, "5 eV": 8.1}, "colour_CIELAB": {"L*": 75, "a*": -2, "b*": 4, "C*": 5}, "sunlight_absorbed_by_an_opaque_piece_percent": 48, "daylight_through_a_10_nm_film_percent": 26, "width_of_hyperbolic_range_eV": 0.0, "absorption_of_a_small_sphere_in_water_um2_per_um3": {"400 to 700 nm": 15, "700 to 1350 nm": 5.7}, "mean_interband_ε2_from_800_to_2500_nm": 21}, "ground_state": {"method": "r²SCAN", "program": "dft", "energy_above_hull_meV_per_atom": 0, "magnetic_order": "ferrimagnetic"}, "notes_on_the_results": {"notes": ["The free electrons' plasma energy is 4.24 eV (3.4 across c and 5.6 along c). The plasmon is given for light polarised along c, where the crystal conducts best. That polarisation's ε₁ first rises through zero at 1.96 eV, but with an ε₂ of 13 that is too damped to count as a plasmon. The lowest zero that is sharp, or has little loss, is the plasmon at 16.04 eV.", "Up to 8 eV, the mean ε₂ of the transitions between bands has local peaks of 27 at 1.0 eV and 9.4 at 6.3 eV. For light polarised along c, the ε₂ of the transitions between bands is already over 1 at 0.3 eV, the lowest energy that is looked at, so no onset is given. A clear window, in which it stays under 1 just above the plasmon, is looked for only where the plasmon lies under 5 eV.", "The absorption of a small sphere of it in water has no strong, clear peak between 0.5 and 5 eV, but rises to 62 μm² per μm³ by 5 eV. The sphere's plasmon needs ε₁ near −3.5 and a small ε₂.", "From 0.62 eV to 1.96 eV, ε₁ is negative for one polarisation and positive for another, and that is the widest of several such stretches. But to count as hyperbolic it has to be larger in size than ε₂ in both, and no such range is 0.05 eV wide. Within that stretch it comes nearest at 0.80 eV, where ε is 15 + 22i across c and −23 + 24i along c."]}, "run_times": {"this_property": ["r²SCAN single point with independent-particle optics (6 atoms, 1,089 k-points, 97 bands, k·p interpolation between the k-points, spin-polarised): 3.4 min on 4 vCPUs (Intel Xeon)."]}}